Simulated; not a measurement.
{"film": "amorphous In–Ga–Zn oxide (In:Ga:Zn = 5:1:6)", "defect": "an oxygen vacancy", "method": "Plane-wave PAW DFT in VASP 6.6.1, with the potentials In_d, Ga_d_GW, Zn, O and H, at 450 eV, in a periodic amorphous cell of about 72 metal atoms, made self-consistent at the one k-point (¼, ¼, ¼). Each run begins with a rough one in PBEsol, which in a charged cell gives a BRMIX warning, as it starts from neutral atoms. Every run is a single point at a structure that r²SCAN relaxed in our DFT code, in a cell that a learned potential had quenched. A defect's structure is a minimum from a search about one site. It needn't be the lowest there, nor its charge the stable one. The cell has one defect for about 100 O, and a uniform background cancels any charge. Its O are matched to the perfect film's by the least movement, which also names any vacant site, and a distance from the defect is from the nearest of that site and its H. r²SCAN and LAK are meta-GGAs, and HSE06 is a screened hybrid. A quadrupole coupling, as NMR sees it, is C_Q = eQV_zz/h, where V_zz is the largest principal value in size of the electric field gradient at the nucleus, with the atoms at rest and no spin. η is that tensor's asymmetry, from 0 to 1, and near 1 the sign of C_Q means little. Q is 2.85783 for ²H, −25.58 for ¹⁷O, 772 for ¹¹⁵In, 107 for ⁷¹Ga and 122 for ⁶⁷Zn, in mb (Pyykkö, Mol. Phys. 116, 1328, 2018), the last good to 8%. The cores are frozen, so their polarisation is left out. The atoms described are any H, any hydroxyl's O, the nearest metal to any H on metal and, where electrons are trapped, the nearby metal or pair of metals whose spheres gain most s electrons in r²SCAN. Beside an H, those must also match the metals that hold the electrons in our DFT code. If that leaves no O or no metal, the most changed one is added, which is that within 4 Å whose 1s level the defect moves most, up or down. In, Ga and Zn count as bonded to O within 2.65, 2.35 and 2.5 Å, and to H within 2.45, 2.2 and 2.25, and H to O within 1.3.", "film's_making": "The film is modelled by 7 cubic, periodic and stoichiometric cells of 162 atoms, with no surface and no hydrogen of their own. A learned potential cooled each from a melt, at 10 K/ps from 1,900 to 700 K, at no pressure. 1 more of this film's cells was dropped for beginning to crystallise. r²SCAN relaxed the cells to zero pressure, though a cube keeps a shear stress of about 1 GPa, and aged them: it put a vacancy (neutral, and +2) or a proton at each O, or a hydride beside each metal atom, relaxed, undid that and relaxed again, and kept any form that was over 0.04 eV lower with no O–O or metal–metal bond. A wider search can still find lower ones. A sputtered or ALD film isn't made so, and its structure may differ.", "known_errors": "Against PySCF's r²SCAN with all electrons in 11 small molecules, the gradients at In, Ga and Zn were on average 10 to 12% too small with the usual potentials, and 2 to 4% with semicore ones, which free the next s and p shells. With either they were about 4% too small at O, and 3% too large at H. In four cells of amorphous InGaZnO₄, semicore potentials raised In's by 10%, Ga's by 9% and Zn's by 4%. No value here is corrected for that. In five defects' cells with the usual potentials, a cutoff of 600 eV or four k-points moved an element's in r²SCAN by under 1% on average. No larger cell was tried, and no second code has repeated a film.", "lab_check": "Against seven measured couplings of Zn, Ga and O in crystalline oxides and hydroxides, r²SCAN's median miss was 20%, which misses our bar of 15%, LAK's 20% and HSE06's 18%. r²SCAN's were 20 to 26% too small at three Ga, 43% at the one Zn, and up to 17% too large at three O. With semicore potentials, which we tried afterwards, its median miss was 18%. We found none at In or H, or in a film.", "series": "Quadrupole couplings: oxygen vacancies in amorphous In–Ga–Zn oxide (In:Ga:Zn = 5:1:6)", "cell": {"name": "cell 1, site 149", "atoms_with_no_defect": "In30 Ga6 Zn36 O90", "side_Å": 12.66, "film's_density_g/cm³": 6.14}, "charge": "0", "metals_about_the_vacant_site_in_the_perfect_film": "In2Zn2", "atoms_within_4_Å_of_the_defect_or_described_below,_by_their_numbers_in_this_cell,_xyz_in_Å": "the vacant site: 0.00 0.00 0.00; Zn 40: 0.57 -2.02 0.09; In 25: -1.88 -0.69 -1.07; O 82: 2.04 -0.90 -0.59; Zn 61: -0.53 -0.03 2.28; O 143: -2.14 -0.25 0.99; In 26: 1.96 1.17 -0.90; O 129: -1.25 -2.62 -0.12; O 90: 0.91 0.87 -2.63; Zn 58: -2.04 2.01 0.62; O 115: -2.25 1.46 -1.33; O 88: 2.07 2.06 1.01; O 121: -0.91 1.87 2.31; O 133: 1.31 0.03 3.14; Zn 39: -0.84 1.79 -2.79; O 113: 1.47 -2.70 1.65; Zn 63: 1.81 -1.87 -2.34; O 92: -0.88 -1.79 3.06; Zn 42: 2.89 0.82 2.35; Zn 51: 3.16 -1.98 0.82; O 94: 1.19 -3.46 -1.28; In 13: -2.30 -2.76 1.70", "about_this_form": ["In r²SCAN this form's highest filled level lies over the conduction edge or within 0.3 eV of it, so in a larger cell the band may take its electrons."], "nuclei": [{"nucleus": "¹⁷O of atom 82", "is": "the most changed O within 4 Å", "neighbours_(and_how_many_O_each_metal_has)": "Zn at 1.96 Å (4 O), Zn at 2.02 Å (4 O), In at 2.09 Å (4 O), Zn at 2.10 Å (4 O)", "from_the_defect_Å": 2.3, "in_the_perfect_film": "Zn at 1.97 Å (4 O), Zn at 2.02 Å (4 O), In at 2.11 Å (5 O), Zn at 2.12 Å (5 O)", "moved_from_there_Å": 0.45, "in_the_perfect_film_in_r²SCAN": {"C_Q_MHz": 3.22, "η": 0.13}, "C_Q_MHz": {"r²SCAN": -2.15, "LAK": -2.05, "HSE06": -2.4}, "η": {"r²SCAN": 0.3, "LAK": 0.32, "HSE06": 0.38}}, {"nucleus": "¹¹⁵In of atom 25", "is": "a metal with a share of the trapped electrons", "neighbours": "O at 2.09, 2.12, 2.19 and 2.25 Å; nearest metal Zn at 3.02 Å", "from_the_defect_Å": 2.27, "in_the_perfect_film": "O at 2.07, 2.08, 2.17, 2.17 and 2.23 Å; nearest metal Zn at 3.01 Å", "moved_from_there_Å": 0.16, "s_electrons_gained_in_r²SCAN": 0.1, "in_the_perfect_film_in_r²SCAN": {"C_Q_MHz": 211, "η": 0.98}, "C_Q_MHz": {"r²SCAN": 214, "LAK": 194, "HSE06": 211}, "η": {"r²SCAN": 0.73, "LAK": 0.8, "HSE06": 0.77}}], "other_atoms_within_4_Å": {"columns": "the atom (and its neighbours), its distance from the defect in Å, C_Q in MHz in the perfect film in r²SCAN, the same here in r²SCAN, LAK and HSE06, and η here in r²SCAN", "rows": ["Zn 40 (4 O, was 5 O) 2.10 14.0 23.8 24.3 24.5 0.64", "Zn 61 (4 O, was 5 O) 2.34 13.0 45.6 46.4 45.5 0.36", "O 143 (In3Zn2, was In3Zn) 2.37 -1.05 2.15 2.04 2.19 0.65", "In 26 (4 O, was 5 O) 2.45 179 367 360 386 0.43", "O 129 (In3Zn) 2.91 2.13 -2.09 -1.94 2.03 0.84", "O 90 (In2Zn) 2.91 3.85 3.55 3.30 3.75 0.65", "Zn 58 (5 O, was 4 O) 2.92 12.7 15.1 15.6 15.3 0.36", "O 115 (InZn3) 2.99 2.10 -2.39 -2.20 -2.39 0.93", "O 88 (In2Zn2) 3.09 -2.67 -3.18 -2.97 -3.38 0.51", "O 121 (InZn3) 3.11 2.16 1.88 1.81 2.00 0.81", "O 133 (Zn4) 3.41 1.25 1.67 1.65 1.64 0.28", "Zn 39 (5 O) 3.42 -20.3 -18.0 -18.4 -18.5 0.27", "O 113 (Zn4) 3.49 -3.81 -3.40 -3.29 -3.51 0.55", "Zn 63 (4 O) 3.50 26.9 23.7 24.1 24.1 0.63", "O 92 (In2Zn2) 3.66 -2.23 1.85 1.72 2.00 0.77", "Zn 42 (4 O) 3.81 -11.0 -11.1 -11.3 -11.5 0.65", "Zn 51 (4 O) 3.82 -14.0 20.3 20.6 20.5 0.73", "O 94 (In2Zn2) 3.88 2.94 2.88 2.69 3.05 0.88", "In 13 (6 O) 3.98 -93 -131 -131 -137 0.94"]}, "run_times": ["r²SCAN ground state, with core levels and field gradients, in VASP, 2 runs (161 to 162 atoms): 729 to 756 s each on 16 vCPUs (AMD EPYC).", "LAK ground state, with core levels and field gradients, in VASP (161 atoms): 892 s on 16 vCPUs (AMD EPYC).", "HSE06 ground state, with core levels and field gradients, in VASP (161 atoms): 1,771 s on 16 vCPUs (AMD EPYC)."]}